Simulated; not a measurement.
{"formula": "Bi6GeTe10", "space_group": "R-3m", "property": "electric field gradients and quadrupole couplings", "method": {"name": "r²SCAN+rVV10", "program": "dft", "known_error": "In our tests on 74 crystals, 83 quadrupole couplings of various elements lay typically 10% from the measured ones, and within 25% four times in five, though small ones can be far off."}, "notes": ["The gradients are for atoms at rest. Vzz is the tensor's principal value of largest size. A coupling is the size of eQVzz/h, for the isotope's tabulated quadrupole moment Q (Stone, IAEA, INDC(NDS)-0833, 2021, and for Bi arXiv:2503.19488). A site's number counts its element's sites in the structure's order. The gradients are calculated with harder PAW data than usual, which can change the gradients at elements other than Bi by about a tenth.", "Spin–orbit coupling is left out, which can move the gradients at and beside Bi and Te. In our tests it moved some heavy elements' by next to nothing, and Bi's in Bi₂Se₃ by over half.", "The remaining notes are on the crystal's structure and ground state.", "Without spin–orbit coupling, the gap in r²SCAN+rVV10 of a compound of Pb, Bi or Po can be far wider than the real one, as it is in PbTe and Bi₂Te₃.", "With spin–orbit coupling a gap in r²SCAN+rVV10 is usually too narrow, so it needn't be nearer the real one than the gap without."], "structure": {"cell": {"a": 4.37, "c": 104.72}, "sites": [["Bi", "6c", 0, 0, 0.2365], ["Bi", "6c", 0, 0, 0.2979], ["Bi", "6c", 0, 0, 0.4693], ["Ge", "3a", 0, 0, 0], ["Te", "6c", 0, 0, 0.0519], ["Te", "6c", 0, 0, 0.1164], ["Te", "6c", 0, 0, 0.1809], ["Te", "6c", 0, 0, 0.349], ["Te", "6c", 0, 0, 0.4137]], "relaxed_in": "r²SCAN+rVV10", "starting_structure": "a guess, made by putting other elements into another crystal's structure, and relaxing or resizing it with learned potentials"}, "values": {"sites": {"Bi1": {"Vzz_1e21_V_per_m2": 3.67, "asymmetry": 0.0, "Vzz_axis": "along c", "isotope": "209Bi", "quadrupole_coupling_size_MHz": 37.4, "highest_NQR_line_MHz": 6.24}, "Bi2": {"Vzz_1e21_V_per_m2": 1.56, "asymmetry": 0.0, "Vzz_axis": "along c", "isotope": "209Bi", "quadrupole_coupling_size_MHz": 16.0, "highest_NQR_line_MHz": 2.66}, "Bi3": {"Vzz_1e21_V_per_m2": 3.67, "asymmetry": 0.0, "Vzz_axis": "along c", "isotope": "209Bi", "quadrupole_coupling_size_MHz": 37.5, "highest_NQR_line_MHz": 6.25}, "Ge": {"Vzz_1e21_V_per_m2": 0.4, "asymmetry": 0.0, "isotope": "73Ge", "quadrupole_coupling_size_MHz": 1.91, "highest_NQR_line_MHz": 0.318}, "Te1": {"Vzz_1e21_V_per_m2": -3.35, "asymmetry": 0.0}, "Te2": {"Vzz_1e21_V_per_m2": 11.4, "asymmetry": 0.0}, "Te3": {"Vzz_1e21_V_per_m2": -3.32, "asymmetry": 0.0}, "Te4": {"Vzz_1e21_V_per_m2": 2.7, "asymmetry": 0.0}, "Te5": {"Vzz_1e21_V_per_m2": -3.25, "asymmetry": 0.0}}}, "ground_state": {"method": "r²SCAN+rVV10", "program": "dft", "energy_above_hull_meV_per_atom": 7, "magnetic_order": "none"}, "notes_on_the_results": {"notes": ["By Löwdin's projections, Bi1's p orbital along the axis of Vzz holds 0.86 electrons, and the two across it 0.88 each on average; Bi2's p orbital along the axis of Vzz holds 0.87 electrons, and the two across it 0.88 each on average; Bi3's p orbital along the axis of Vzz holds 0.86 electrons, and the two across it 0.88 each on average. These counts move charge from anions to cations, so they compare only between sites with like neighbours, and to about 0.03 electron. In our tests an imbalance of under 0.2 electron followed the gradient poorly."]}, "run_times": {"this_property": ["r²SCAN+rVV10 single point with electric field gradients (17 atoms, 100 k-points, 800 eV cutoff): 40 s on 16 vCPUs (AMD EPYC).", "r²SCAN+rVV10 single point (17 atoms, 100 k-points): 18 s on 16 vCPUs (AMD EPYC).", "Together these used 15 vCPU-minutes."]}}